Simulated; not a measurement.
{"material": "amorphous SiO₂/largely crystalline HfO₂ with an oxide layer of 75% C and 25% Dy", "family": "dipole layers between amorphous silica and largely crystalline hafnia", "design": {"dopant": "Dy", "codopant": "C", "share": 75}, "added_cations_1e14_per_cm2": {"C": 5.44, "Dy": 1.81}, "method": "Learned potentials made this structure. NEP89 quenched the two films, and PET-MAD relaxed them, and then, with every mass set to 25 u, melted the middle of the stack at 5000 K, held it at 3200 K for 4.5 ps, cooled it to 1400 K in 9 ps and then to 100 K, and relaxed it. r²SCAN in our DFT code at 500 eV (PAW, Γ point, dipole correction) then relaxed it for up to 12 steps, towards 0.12 eV/Å. Atoms tagged 0 stayed where the potentials put them, and those tagged 2 moved as one body. The undoped stacks' and crystalline oxides' values were calculated beforehand in our DFT code, with the same PAW files. A threshold shift is the vacuum step of a blank, which is the same stack with a layer of HfO₂, less this stack's. The learned potential is poor for open 4f shells, so it melted Y in place of Dy, and only the DFT relaxation tells the two apart. There Dy is trivalent, with its 4f electrons held in the core, so their levels are left out of the gap. In trials with C alone, no chain of bonds joined the silica to the hafnia in 12 of 16 cells. The shift of such a cell is that of two separate faces with the oxide between them, and not of a bonded gate stack. About half of the carbon was free CO₂.", "check_against_measurements": "This method missed its check: for six elements, differences between mean shifts were 0.32 V off, where 0.25 was allowed and predicting no change gives 0.44. That supports a large change's direction, and not its size. The other quantities are unchecked. No measured shift was compared for C. Measured with Dy alone, in other stacks: about −0.25 V from a 1 nm cap, of which an unknown share reached the interface (Van Elshocht et al., Journal of Vacuum Science and Technology B 27, 209, 2009).", "limits": "There is no silicon channel, gate metal or fixed charge, and the layer was put at the interface by hand. The potentials have no explicit long-range electrostatics. PET-MAD's energies favour large dipoles more than r²SCAN's do, so it probably exaggerates differences between layers. The slab's free faces can set its gap. The melt's height is fixed by an assumed volume for each oxide, which the added thickness mostly repeats.", "note": "This is one small glass. Its step scatters from glass to glass by 0.6 to 1.2 V, depending on the layer, so only the mean of many is a prediction. A state's shares are as our DFT code divides it among the atoms, and another division would give other shares.", "caution": "Some of these results are doubtful; see the notes after them.", "zero_of_the_shifts": "The blank only adds HfO₂ to HfO₂, which should shift nothing, yet its vacuum step lies 0.26 ± 0.05 V from that of the stack with no layer, for an unknown cause. So the zero of these shifts is unsure by about that much, and those from the blank were mostly more negative than the measured ones.", "r2SCAN": {"vacuum_step_hafnia_less_silica_eV": -1.741, "slab_gap_eV": 4.038, "highest_filled_state_shares": {"O": 0.93, "Si": 0.0, "Hf": 0.07, "C": 0.0, "Dy": 0.0}, "lowest_empty_state_shares": {"O": 0.43, "Si": 0.0, "Hf": 0.53, "C": 0.01, "Dy": 0.03}, "threshold_shift_V": 0.327, "largest_force_left_eV_per_angstrom": 1.719, "dopants": {"C": {"effective_coordination_number": 2.29, "oxygen_bond_angstrom": 1.199, "share_of_its_oxygens_on_Si": 0.0, "share_of_its_oxygens_on_Hf": 0.36}, "Dy": {"effective_coordination_number": 5.3, "oxygen_bond_angstrom": 2.272, "share_of_its_oxygens_on_Si": 0.17, "share_of_its_oxygens_on_Hf": 0.67}}, "Si_O_Si_bridges": 47, "oxygens_on_one_Si": 2, "O_O_bonds": 0}, "structure_from_the_learned_potentials": {"cell_angstrom": [10.5, 10.5, 30.0], "elements": "O O O O O Si Si O Si Si Si O Si Si O O O Si O Si Si O O Si Si Si O O O O O Si O O O O O O O O Si O O O Si O O O O O O O O Si O O O Si Si O Si Si Si O Si O Si O O O O O Hf O O O Hf O Hf O O O O O O O Hf O O O Hf Hf O O O O Hf O O O O O O Hf Hf O Hf O Hf O O Hf O O Hf Hf O O Hf O Hf O Hf O Hf O Hf O O Hf O Hf O O Hf O O O O O O O Hf Hf O C O O O C Dy Dy O C O O O O O C O O O O C O C", "tags": "10101100000011110010110100110001001100111010000101011100101101001011011021122222121211221221222121211111111222211122211221121112221212122121121111111111111111111111111", "positions_angstrom": [[9.822, 7.351, 10.483], [6.463, 9.793, 5.21], [8.395, 6.002, 12.176], [7.145, 3.904, 5.591], [5.856, 5.546, 12.614], [9.376, 0.754, 8.992], [5.062, 9.721, 6.048], [4.737, 3.018, 6.134], [2.286, 0.317, 6.127], [1.471, 7.931, 7.396], [6.609, 5.971, 8.483], [3.157, 4.156, 7.864], [2.111, 5.412, 11.849], [9.668, 5.894, 11.201], [1.287, 8.113, 8.962], [2.771, 4.158, 12.616], [5.326, 6.929, 8.108], [5.747, 4.28, 6.325], [2.676, 6.806, 12.488], [3.699, 2.698, 7.323], [0.308, 8.588, 10.135], [4.662, 2.929, 11.226], [3.79, 0.089, 5.491], [4.052, 3.13, 12.771], [8.681, 3.822, 6.158], [6.807, 9.943, 8.477], [10.001, 9.958, 9.775], [4.126, 8.309, 10.945], [4.597, 8.189, 5.938], [6.177, 4.528, 7.876], [0.676, 4.201, 8.502], [3.859, 2.071, 10.065], [8.748, 3.639, 7.778], [8.982, 10.395, 5.271], [0.496, 5.453, 12.022], [6.745, 5.978, 10.082], [1.889, 9.407, 6.839], [8.011, 6.479, 7.762], [9.786, 2.165, 9.69], [7.741, 0.688, 8.981], [2.151, 4.186, 9.138], [4.516, 2.015, 8.542], [3.602, 1.583, 13.149], [9.978, 0.842, 7.487], [9.97, 1.032, 5.871], [5.452, 10.163, 7.587], [8.366, 7.775, 5.448], [2.395, 2.773, 9.899], [2.732, 6.909, 7.144], [1.348, 8.781, 11.351], [0.962, 0.732, 5.263], [3.091, 9.539, 12.949], [3.561, 0.604, 10.705], [2.798, 8.314, 11.901], [9.45, 2.54, 5.512], [2.49, 1.681, 7.001], [6.628, 7.901, 11.938], [7.912, 9.303, 5.789], [5.635, 8.913, 11.2], [6.34, 9.172, 9.782], [9.066, 6.73, 6.502], [6.868, 6.31, 11.678], [4.341, 6.862, 6.799], [4.889, 5.607, 5.894], [3.928, 0.276, 12.279], [9.337, 5.275, 5.821], [9.742, 3.659, 9.044], [5.472, 10.241, 12.149], [0.046, 7.358, 6.833], [2.407, 5.362, 10.231], [9.291, 4.727, 10.148], [7.828, 9.237, 7.422], [9.583, 9.453, 23.25], [4.082, 6.067, 21.058], [6.923, 6.192, 20.49], [0.195, 0.703, 22.971], [6.914, 7.703, 24.341], [5.763, 2.453, 24.78], [4.323, 2.451, 23.261], [2.955, 9.445, 24.723], [9.574, 9.29, 21.159], [0.51, 5.954, 24.786], [7.674, 5.565, 15.721], [5.763, 5.956, 24.78], [4.223, 0.473, 19.142], [1.604, 6.526, 19.847], [6.915, 4.204, 24.346], [2.953, 5.948, 24.734], [4.28, 9.574, 21.175], [0.196, 4.202, 22.974], [9.58, 2.454, 23.253], [2.372, 6.77, 17.767], [2.918, 0.702, 22.776], [5.443, 4.201, 22.965], [2.954, 2.444, 24.739], [4.266, 7.803, 18.961], [9.581, 5.954, 23.249], [3.818, 2.324, 21.071], [0.511, 2.451, 24.79], [4.687, 1.186, 16.392], [8.758, 3.931, 19.104], [9.562, 0.44, 18.567], [1.947, 8.778, 18.503], [2.839, 0.592, 20.718], [0.275, 9.567, 19.542], [9.326, 2.504, 21.144], [10.03, 2.322, 19.39], [5.444, 7.7, 22.955], [4.326, 5.949, 23.26], [2.92, 7.689, 22.775], [8.202, 2.457, 24.718], [8.228, 7.764, 20.685], [6.126, 9.308, 17.329], [5.785, 4.05, 19.6], [1.663, 7.699, 24.36], [1.661, 4.198, 24.366], [8.171, 4.203, 22.762], [3.323, 8.389, 16.291], [7.762, 9.908, 18.342], [8.171, 0.707, 22.761], [6.912, 0.704, 24.344], [9.506, 6.124, 20.899], [2.936, 7.826, 20.659], [8.202, 9.454, 24.711], [10.143, 5.52, 19.035], [0.839, 3.903, 19.462], [5.939, 0.69, 20.526], [2.918, 4.191, 22.782], [0.512, 9.451, 24.788], [4.328, 9.45, 23.252], [9.16, 8.343, 18.877], [1.663, 0.699, 24.362], [10.272, 2.777, 16.941], [0.199, 7.704, 22.966], [7.478, 3.949, 20.717], [5.763, 9.453, 24.774], [8.203, 5.957, 24.713], [1.686, 9.37, 21.039], [8.173, 7.701, 22.759], [6.603, 2.314, 21.315], [6.946, 9.348, 20.147], [5.441, 0.703, 22.959], [5.374, 5.876, 19.213], [4.294, 9.465, 17.841], [4.852, 7.65, 14.781], [3.942, 7.436, 15.583], [8.444, 6.064, 17.763], [1.773, 0.538, 15.617], [1.178, 1.064, 19.733], [10.392, 3.248, 15.879], [5.634, 5.406, 14.673], [2.84, 4.284, 20.412], [8.399, 10.41, 16.079], [1.158, 10.089, 15.363], [6.248, 6.038, 17.332], [3.508, 5.252, 18.493], [4.897, 3.545, 14.05], [0.679, 6.01, 17.384], [0.004, 3.67, 14.818], [7.512, 5.872, 16.937], [7.983, 9.993, 13.842], [0.51, 9.151, 15.15], [3.524, 6.251, 15.898], [6.357, 2.792, 16.398], [8.182, 10.177, 14.953], [6.956, 1.098, 18.897], [5.518, 2.0, 16.393]]}, "structure_after_r2SCAN": {"cell_angstrom": [10.5, 10.5, 30.0], "elements": "O O O O O Si Si O Si Si Si O Si Si O O O Si O Si Si O O Si Si Si O O O O O Si O O O O O O O O Si O O O Si O O O O O O O O Si O O O Si Si O Si Si Si O Si O Si O O O O O Hf O O O Hf O Hf O O O O O O O Hf O O O Hf Hf O O O O Hf O O O O O O Hf Hf O Hf O Hf O O Hf O O Hf Hf O O Hf O Hf O Hf O Hf O Hf O O Hf O Hf O O Hf O O O O O O O Hf Hf O C O O O C Dy Dy O C O O O O O C O O O O C O C", "tags": "10101100000011110010110100110001001100111010000101011100101101001011011021122222121211221221222121211111111222211122211221121112221212122121121111111111111111111111111", "positions_angstrom": [[9.784, 7.359, 10.432], [6.463, 9.793, 5.21], [8.397, 6.039, 12.164], [7.145, 3.904, 5.591], [5.923, 5.385, 12.595], [9.37, 0.763, 8.988], [5.062, 9.721, 6.048], [4.737, 3.018, 6.134], [2.286, 0.317, 6.127], [1.471, 7.931, 7.396], [6.609, 5.971, 8.483], [3.157, 4.156, 7.864], [2.101, 5.402, 11.824], [9.651, 5.914, 11.172], [1.29, 8.12, 8.962], [2.729, 4.13, 12.589], [5.326, 6.929, 8.108], [5.747, 4.28, 6.325], [2.688, 6.785, 12.454], [3.699, 2.698, 7.323], [0.284, 8.587, 10.114], [4.625, 2.873, 11.212], [3.79, 0.089, 5.491], [3.98, 3.072, 12.731], [8.681, 3.822, 6.158], [6.807, 9.943, 8.477], [9.99, 9.964, 9.768], [4.071, 8.321, 10.873], [4.597, 8.189, 5.938], [6.177, 4.528, 7.876], [0.676, 4.201, 8.502], [3.829, 2.038, 10.041], [8.748, 3.639, 7.778], [8.982, 10.395, 5.271], [0.49, 5.486, 11.977], [6.751, 5.956, 10.074], [1.889, 9.407, 6.839], [8.011, 6.479, 7.762], [9.783, 2.169, 9.693], [7.735, 0.691, 8.983], [2.15, 4.174, 9.128], [4.516, 2.015, 8.542], [3.471, 1.539, 13.081], [9.978, 0.842, 7.487], [9.97, 1.032, 5.871], [5.452, 10.163, 7.587], [8.366, 7.775, 5.448], [2.372, 2.752, 9.878], [2.732, 6.909, 7.144], [1.303, 8.749, 11.353], [0.962, 0.732, 5.263], [3.071, 9.497, 12.92], [3.517, 0.566, 10.654], [2.768, 8.288, 11.861], [9.45, 2.54, 5.512], [2.49, 1.681, 7.001], [6.502, 7.823, 11.941], [7.912, 9.303, 5.789], [5.593, 8.882, 11.164], [6.369, 9.141, 9.78], [9.066, 6.73, 6.502], [6.853, 6.258, 11.672], [4.341, 6.862, 6.799], [4.889, 5.607, 5.894], [3.878, 0.242, 12.23], [9.337, 5.275, 5.821], [9.739, 3.66, 9.042], [5.429, 10.218, 12.108], [0.046, 7.358, 6.833], [2.42, 5.348, 10.215], [9.279, 4.728, 10.141], [7.828, 9.237, 7.422], [9.586, 9.493, 22.895], [4.066, 6.116, 20.712], [6.881, 6.318, 20.098], [0.198, 0.743, 22.616], [6.917, 7.743, 23.986], [5.766, 2.493, 24.425], [4.326, 2.491, 22.906], [2.958, 9.484, 24.368], [9.592, 9.322, 20.78], [0.514, 5.993, 24.431], [7.832, 5.251, 15.603], [5.766, 5.996, 24.425], [3.986, 0.462, 18.741], [1.547, 6.66, 19.418], [6.918, 4.244, 23.991], [2.956, 5.988, 24.379], [4.22, 9.602, 20.819], [0.199, 4.241, 22.619], [9.583, 2.493, 22.898], [2.323, 6.794, 17.362], [2.921, 0.741, 22.42], [5.446, 4.241, 22.61], [2.957, 2.484, 24.384], [4.082, 7.886, 18.564], [9.584, 5.993, 22.894], [3.964, 2.231, 20.697], [0.514, 2.49, 24.435], [4.667, 1.26, 16.11], [8.736, 3.968, 18.835], [9.39, 0.546, 18.222], [1.733, 8.852, 17.844], [2.734, 0.579, 20.375], [0.186, 9.615, 19.053], [9.432, 2.503, 20.832], [10.029, 2.367, 19.066], [5.448, 7.739, 22.6], [4.329, 5.989, 22.905], [2.924, 7.729, 22.42], [8.205, 2.497, 24.363], [8.217, 7.873, 20.311], [5.9, 9.337, 17.02], [5.579, 4.214, 19.426], [1.666, 7.738, 24.005], [1.664, 4.238, 24.011], [8.174, 4.243, 22.406], [3.308, 8.208, 15.85], [7.589, 9.989, 17.957], [8.174, 0.747, 22.406], [6.915, 0.744, 23.989], [9.469, 6.194, 20.569], [2.927, 7.832, 20.336], [8.205, 9.494, 24.356], [10.245, 5.522, 18.774], [0.917, 3.91, 19.203], [5.795, 0.812, 20.106], [2.921, 4.231, 22.427], [0.515, 9.491, 24.432], [4.331, 9.489, 22.897], [9.031, 8.456, 18.481], [1.666, 0.739, 24.007], [10.301, 2.932, 16.598], [0.202, 7.744, 22.611], [7.418, 4.076, 20.382], [5.766, 9.493, 24.419], [8.206, 5.997, 24.358], [1.648, 9.358, 20.521], [8.176, 7.741, 22.404], [6.707, 2.342, 20.849], [6.905, 9.494, 19.816], [5.444, 0.743, 22.604], [5.343, 6.049, 18.834], [4.037, 9.568, 17.349], [4.994, 7.448, 14.539], [4.005, 7.248, 15.248], [8.523, 6.105, 17.561], [2.279, 0.322, 15.819], [1.126, 1.064, 19.314], [10.464, 3.531, 15.603], [5.725, 5.21, 14.661], [3.076, 4.206, 20.007], [8.326, 10.022, 15.684], [1.492, 10.085, 15.351], [6.355, 6.099, 17.024], [3.512, 5.324, 18.144], [4.85, 3.416, 14.008], [0.69, 5.887, 17.033], [0.135, 4.057, 14.597], [7.639, 5.798, 16.728], [8.402, 9.497, 13.425], [0.695, 9.377, 14.903], [3.584, 6.068, 15.576], [5.932, 3.153, 16.408], [8.352, 9.742, 14.544], [6.663, 1.151, 18.39], [5.294, 2.215, 16.258]]}, "notes_on_the_results": {"known_limit": "Where our DFT code holds a lanthanide's 4f shell in the core, it uses pslibrary's PAW files with an added f projector. That projector was set by agreement with VASP, so a repeat in VASP isn't wholly independent. "}, "run_times": ["melt and quench of 2 cells with the learned potential PET-MAD, 64 runs (167 atoms): 2,157 to 5,094 s each on 4 vCPUs (AMD EPYC, Intel Xeon).", "r²SCAN relaxation in our DFT code, 122 runs (167 atoms): 182 to 1,385 s each on 16 vCPUs (AMD EPYC, Intel Xeon).", "HSE06 single point in our DFT code, 4 runs (167 atoms): 470 to 719 s each on 16 vCPUs (AMD EPYC).", "r²SCAN relaxation in our DFT code (167 atoms): 643 s on 16 vCPUs (AMD EPYC)."]}